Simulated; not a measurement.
{"material": "amorphous SiO₂/largely crystalline HfO₂ with an oxide layer of 50% Ag and 50% Mg", "family": "dipole layers between amorphous silica and largely crystalline hafnia", "design": {"dopant": "Mg", "codopant": "Ag", "share": 50}, "added_cations_1e14_per_cm2": {"Ag": 3.63, "Mg": 3.63}, "method": "Learned potentials made this structure. NEP89 quenched the two films, and PET-MAD relaxed them, and then, with every mass set to 25 u, melted the middle of the stack at 5000 K, held it at 3200 K for 4.5 ps, cooled it to 1400 K in 9 ps and then to 100 K, and relaxed it. r²SCAN at 500 eV (PAW, Γ point, dipole correction) then relaxed it for up to 12 steps, towards 0.12 eV/Å. Atoms tagged 0 stayed where the potentials put them, and those tagged 2 moved as one body. The undoped stacks' and crystalline oxides' values were calculated beforehand in the DFT code, with the same PAW files. A threshold shift is the vacuum step of a blank, which is the same stack with a layer of HfO₂, less this stack's.", "check_against_measurements": "This method missed its check: for six elements, differences between mean shifts were 0.32 V off, where 0.25 was allowed and predicting no change gives 0.44. That supports a large change's direction, and not its size. The other quantities are unchecked. No measured shift was compared for Ag.", "limits": "There is no silicon channel, gate metal or fixed charge, and the layer was put at the interface by hand. The potentials have no explicit long-range electrostatics. PET-MAD's energies favour large dipoles more than r²SCAN's do, so it probably exaggerates differences between layers. The slab's free faces can set its gap. The melt's height is fixed by an assumed volume for each oxide, which the added thickness mostly repeats.", "note": "This is one small glass. Its step scatters from glass to glass by 0.6 to 1.2 V, depending on the layer, so only the mean of many is a prediction. A state's shares are as the DFT code divides it among the atoms, and another division would give other shares.", "zero_of_the_shifts": "The blank only adds HfO₂ to HfO₂, which should shift nothing, yet its vacuum step lies 0.26 ± 0.05 V from that of the stack with no layer, for an unknown cause. So the zero of these shifts is unsure by about that much, and those from the blank were mostly more negative than the measured ones.", "threshold_shift_of_all_cells_V": {"mean": -0.776, "standard_error": 0.081, "cells": 123, "mean_from_the_stack_with_no_layer": -0.506}, "r2SCAN": {"vacuum_step_hafnia_less_silica_eV": -1.593, "slab_gap_eV": 2.589, "highest_filled_state_shares": {"Si": 0.02, "O": 0.43, "Hf": 0.0, "Mg": 0.01, "Ag": 0.54}, "lowest_empty_state_shares": {"Si": 0.03, "O": 0.47, "Hf": 0.13, "Mg": 0.05, "Ag": 0.32}, "threshold_shift_V": -0.033, "largest_force_left_eV_per_angstrom": 0.086, "dopants": {"Ag": {"effective_coordination_number": 3.32, "oxygen_bond_angstrom": 2.257, "share_of_its_oxygens_on_Si": 0.77, "share_of_its_oxygens_on_Hf": 0.38}, "Mg": {"effective_coordination_number": 4.46, "oxygen_bond_angstrom": 2.024, "share_of_its_oxygens_on_Si": 0.47, "share_of_its_oxygens_on_Hf": 0.71}}, "Si_O_Si_bridges": 40, "oxygens_on_one_Si": 16, "O_O_bonds": 0}, "structure_from_the_learned_potentials": {"cell_angstrom": [10.5, 10.5, 28.0], "elements": "Si Si O O Si O O Si O Si Si Si O O O O Si Si O O O O Si O O O O O Si O Si O O O O O Si O Si O Si O O O O O O O O O Si O Si Si Si Si O Si O O O O O Si Si O O O O O O Si O O O O O O Hf O O O O O Hf O O Hf O Hf O O Hf O O O Hf Hf O Hf Hf O O Hf O O O O Hf Hf O Hf Hf Hf O O O O Hf O O O O O O O Hf O Hf Hf O O Hf O O O O Hf Hf Hf O Hf O O Mg O Mg Ag O O O Mg Ag O O Mg Ag Ag", "tags": "10011110111001011101001010100101101010011100011111101000111000010011101011221221211222222111112112122221121222212121111222111111212221212121112211111111111111", "positions_angstrom": [[8.946, 4.631, 11.981], [10.06, 7.42, 6.206], [2.42, 7.739, 7.344], [3.981, 8.161, 9.674], [8.816, 0.994, 11.677], [0.646, 3.419, 9.405], [6.212, 3.877, 10.442], [6.4, 3.985, 6.752], [5.452, 10.243, 10.384], [3.046, 9.523, 15.299], [8.477, 2.402, 14.242], [7.18, 6.887, 5.9], [9.618, 8.591, 7.258], [2.826, 0.088, 14.091], [2.889, 2.609, 8.268], [0.38, 9.379, 9.48], [0.58, 3.193, 11.02], [7.377, 4.571, 9.549], [6.654, 5.325, 5.81], [0.059, 4.547, 11.89], [2.307, 5.9, 5.549], [6.117, 7.909, 5.169], [4.898, 4.453, 11.213], [0.992, 3.598, 6.743], [3.886, 4.38, 9.947], [8.722, 7.001, 5.34], [9.198, 7.713, 10.566], [6.251, 1.048, 8.316], [8.091, 9.01, 7.623], [8.141, 1.26, 13.137], [3.432, 8.661, 8.195], [2.124, 0.346, 10.6], [2.864, 5.787, 13.632], [0.709, 1.144, 8.19], [8.639, 4.128, 10.452], [4.889, 4.062, 7.322], [7.761, 7.094, 10.901], [2.571, 5.163, 8.023], [4.986, 8.916, 5.794], [0.972, 8.479, 11.939], [1.488, 0.027, 9.159], [9.356, 10.005, 11.622], [0.806, 8.001, 5.302], [0.138, 6.085, 6.967], [6.625, 2.439, 6.171], [7.303, 2.431, 15.402], [7.632, 1.209, 10.576], [6.493, 8.072, 11.216], [9.995, 2.034, 11.391], [7.242, 6.173, 9.682], [5.024, 8.722, 10.809], [2.778, 10.134, 8.187], [10.314, 8.859, 10.94], [1.266, 2.675, 8.077], [3.678, 4.028, 8.389], [6.469, 0.862, 6.691], [4.426, 3.48, 12.437], [9.466, 7.53, 16.61], [8.395, 3.827, 13.316], [7.447, 4.266, 7.952], [7.717, 10.283, 6.635], [4.834, 8.659, 7.4], [3.55, 8.438, 5.108], [6.79, 0.26, 9.609], [1.484, 5.181, 6.797], [7.299, 7.582, 7.385], [1.996, 9.748, 16.522], [7.716, 9.521, 9.107], [8.142, 6.062, 12.167], [5.354, 0.035, 5.767], [4.164, 8.754, 12.189], [2.321, 7.546, 5.73], [1.748, 7.62, 19.154], [6.89, 4.739, 16.717], [3.715, 4.388, 22.842], [6.16, 7.882, 22.889], [5.36, 1.898, 17.99], [6.48, 6.13, 21.077], [7.597, 0.882, 21.357], [4.57, 9.726, 16.0], [3.759, 6.127, 20.881], [7.492, 4.269, 19.169], [3.849, 8.691, 18.448], [9.014, 9.63, 20.88], [7.598, 4.381, 21.363], [8.968, 7.882, 22.838], [3.714, 0.883, 22.832], [2.349, 7.879, 21.359], [6.156, 0.878, 22.882], [3.498, 3.043, 18.288], [3.03, 0.714, 18.869], [9.2, 2.86, 17.373], [4.847, 10.337, 17.949], [2.88, 8.044, 14.666], [8.962, 0.884, 22.834], [0.042, 7.188, 15.478], [1.762, 6.145, 15.36], [10.262, 6.13, 22.466], [7.896, 7.478, 16.239], [2.349, 4.381, 21.363], [5.014, 9.628, 22.461], [6.479, 2.632, 21.075], [1.234, 9.631, 21.079], [7.394, 6.078, 18.281], [0.832, 5.12, 16.989], [6.159, 4.377, 22.893], [3.177, 6.28, 16.781], [9.008, 2.635, 20.881], [5.011, 6.129, 22.469], [2.346, 0.882, 21.361], [3.758, 2.638, 20.882], [0.578, 5.747, 18.902], [7.6, 7.88, 21.362], [7.13, 2.948, 17.564], [1.23, 6.13, 21.072], [8.069, 1.154, 19.125], [1.375, 2.502, 17.828], [7.762, 7.906, 19.296], [10.041, 2.248, 19.082], [8.966, 4.388, 22.839], [3.762, 9.628, 20.876], [1.229, 2.631, 21.072], [3.716, 3.472, 16.356], [6.728, 9.757, 17.688], [9.403, 6.403, 17.849], [2.409, 4.73, 19.21], [8.537, 9.689, 18.719], [0.114, 0.278, 18.954], [10.261, 9.63, 22.468], [3.815, 6.506, 18.649], [0.91, 7.878, 22.889], [0.905, 0.882, 22.89], [5.011, 2.631, 22.468], [4.736, 4.639, 18.437], [0.909, 4.378, 22.889], [10.332, 4.171, 19.55], [3.718, 7.881, 22.831], [1.749, 9.627, 18.436], [10.26, 2.631, 22.466], [4.294, 7.043, 13.364], [9.925, 2.236, 14.871], [0.474, 3.278, 16.238], [6.485, 9.629, 21.069], [9.008, 6.132, 20.88], [2.472, 3.983, 13.106], [9.859, 8.91, 17.4], [2.331, 9.786, 12.262], [5.699, 2.967, 14.033], [1.961, 2.882, 11.699], [1.367, 4.205, 14.725], [5.442, 6.775, 14.937], [4.936, 5.23, 16.381], [7.479, 5.786, 14.496], [5.015, 5.924, 11.849], [5.638, 6.912, 17.794], [6.061, 8.181, 16.293], [3.872, 1.684, 10.91], [3.278, 1.884, 15.112]]}, "structure_after_r2SCAN": {"cell_angstrom": [10.5, 10.5, 28.0], "elements": "Si Si O O Si O O Si O Si Si Si O O O O Si Si O O O O Si O O O O O Si O Si O O O O O Si O Si O Si O O O O O O O O O Si O Si Si Si Si O Si O O O O O Si Si O O O O O O Si O O O O O O Hf O O O O O Hf O O Hf O Hf O O Hf O O O Hf Hf O Hf Hf O O Hf O O O O Hf Hf O Hf Hf Hf O O O O Hf O O O O O O O Hf O Hf Hf O O Hf O O O O Hf Hf Hf O Hf O O Mg O Mg Ag O O O Mg Ag O O Mg Ag Ag", "tags": "10011110111001011101001010100101101010011100011111101000111000010011101011221221211222222111112112122221121222212121111222111111212221212121112211111111111111", "positions_angstrom": [[8.983, 4.642, 11.927], [10.06, 7.42, 6.206], [2.42, 7.739, 7.344], [3.997, 8.17, 9.666], [8.85, 0.98, 11.643], [0.64, 3.43, 9.384], [6.23, 3.848, 10.423], [6.4, 3.985, 6.752], [5.472, 10.271, 10.373], [3.044, 9.616, 15.147], [8.519, 2.4, 14.161], [7.18, 6.887, 5.9], [9.618, 8.591, 7.258], [2.817, 0.18, 13.945], [2.889, 2.609, 8.268], [0.387, 9.359, 9.438], [0.598, 3.187, 10.991], [7.381, 4.571, 9.538], [6.654, 5.325, 5.81], [0.092, 4.558, 11.833], [2.307, 5.9, 5.549], [6.117, 7.909, 5.169], [4.933, 4.466, 11.183], [0.992, 3.598, 6.743], [3.904, 4.399, 9.935], [8.722, 7.001, 5.34], [9.192, 7.707, 10.504], [6.251, 1.048, 8.316], [8.091, 9.01, 7.623], [8.161, 1.226, 13.1], [3.432, 8.661, 8.195], [2.096, 0.363, 10.578], [2.908, 5.841, 13.525], [0.709, 1.144, 8.19], [8.662, 4.144, 10.408], [4.889, 4.062, 7.322], [7.762, 7.096, 10.871], [2.571, 5.163, 8.023], [4.986, 8.916, 5.794], [0.979, 8.437, 11.887], [1.481, 0.021, 9.14], [9.385, 9.99, 11.584], [0.806, 8.001, 5.302], [0.138, 6.085, 6.967], [6.625, 2.439, 6.171], [7.343, 2.456, 15.316], [7.675, 1.219, 10.542], [6.509, 8.092, 11.203], [10.018, 2.033, 11.374], [7.211, 6.169, 9.674], [5.048, 8.751, 10.778], [2.778, 10.134, 8.187], [10.323, 8.832, 10.891], [1.266, 2.675, 8.077], [3.678, 4.028, 8.389], [6.469, 0.862, 6.691], [4.434, 3.512, 12.405], [9.45, 7.667, 16.401], [8.428, 3.807, 13.234], [7.447, 4.266, 7.952], [7.717, 10.283, 6.635], [4.834, 8.659, 7.4], [3.55, 8.438, 5.108], [6.811, 0.269, 9.598], [1.484, 5.181, 6.797], [7.299, 7.582, 7.385], [1.985, 9.873, 16.351], [7.717, 9.517, 9.105], [8.176, 6.069, 12.129], [5.354, 0.035, 5.767], [4.176, 8.817, 12.141], [2.321, 7.546, 5.73], [1.722, 7.768, 18.95], [6.899, 4.844, 16.544], [3.744, 4.545, 22.626], [6.19, 8.039, 22.674], [5.347, 2.031, 17.799], [6.509, 6.287, 20.861], [7.626, 1.039, 21.141], [4.561, 9.832, 15.835], [3.788, 6.284, 20.665], [7.512, 4.426, 18.983], [3.817, 8.836, 18.269], [9.043, 9.787, 20.664], [7.627, 4.538, 21.147], [8.997, 8.04, 22.622], [3.743, 1.04, 22.616], [2.378, 8.036, 21.143], [6.184, 1.035, 22.666], [3.504, 3.173, 18.107], [3.024, 0.862, 18.702], [9.242, 3.062, 17.2], [4.848, 10.466, 17.778], [2.873, 8.137, 14.516], [8.991, 1.041, 22.618], [0.024, 7.323, 15.271], [1.738, 6.262, 15.187], [10.291, 6.287, 22.25], [7.878, 7.584, 16.05], [2.378, 4.538, 21.148], [5.043, 9.785, 22.245], [6.508, 2.789, 20.859], [1.263, 9.788, 20.863], [7.404, 6.228, 18.079], [0.842, 5.247, 16.804], [6.188, 4.534, 22.677], [3.176, 6.396, 16.592], [9.037, 2.792, 20.665], [5.04, 6.286, 22.253], [2.374, 1.039, 21.146], [3.788, 2.795, 20.667], [0.581, 5.901, 18.704], [7.629, 8.037, 21.147], [7.161, 3.056, 17.426], [1.259, 6.287, 20.856], [8.068, 1.345, 18.89], [1.392, 2.653, 17.689], [7.805, 8.066, 19.085], [10.086, 2.419, 18.887], [8.995, 4.545, 22.623], [3.791, 9.785, 20.661], [1.258, 2.788, 20.856], [3.644, 3.584, 16.16], [6.718, 9.898, 17.503], [9.415, 6.543, 17.64], [2.426, 4.886, 19.008], [8.551, 9.853, 18.498], [0.097, 0.425, 18.745], [10.29, 9.787, 22.252], [3.819, 6.641, 18.438], [0.94, 8.035, 22.673], [0.934, 1.039, 22.675], [5.04, 2.788, 22.252], [4.747, 4.769, 18.22], [0.938, 4.535, 22.673], [10.367, 4.336, 19.4], [3.747, 8.038, 22.615], [1.741, 9.769, 18.263], [10.289, 2.788, 22.25], [4.325, 7.094, 13.26], [9.972, 2.234, 14.777], [0.512, 3.387, 16.065], [6.514, 9.786, 20.853], [9.037, 6.289, 20.665], [2.47, 4.06, 12.996], [9.827, 9.056, 17.177], [2.311, 9.781, 12.204], [5.719, 2.988, 13.984], [1.992, 2.877, 11.641], [1.268, 4.359, 14.519], [5.451, 6.849, 14.823], [4.93, 5.32, 16.2], [7.521, 5.802, 14.42], [5.077, 5.944, 11.788], [5.648, 7.066, 17.637], [6.063, 8.314, 16.113], [3.883, 1.69, 10.864], [3.236, 1.969, 14.947]]}, "run_times": ["melt and quench of 2 cells with the learned potential PET-MAD, 64 runs (158 atoms): 2,712 to 5,168 s each on 4 vCPUs (AMD EPYC, Intel Xeon).", "r²SCAN relaxation, 124 runs (158 atoms): 103 to 993 s each on 16 vCPUs (AMD EPYC, Intel Xeon).", "HSE06 single point, 3 runs (158 atoms): 887 to 1,082 s each on 16 vCPUs (Intel Xeon)."]}